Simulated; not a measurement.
{"material": "MnAs on Si(111)", "family": "metallic compounds on silicon and germanium", "design": {"semiconductor": "Si", "face": "(111)", "contact": "MnAs"}, "method": "Our DFT code. The contact is strained by up to 7% to fit the semiconductor's face, in up to eight orientations. For each, the learned potential PET-MAD searches where the two crystals end and how their outer atoms lie. Cells are ranked by its interface energy plus its energy for straining 1 nm of the contact. The lowest four, of those within 0.4 J/m² of the lowest, are relaxed in r²SCAN with PAW at 480 eV. Each alternates semiconductor and contact, with no vacuum and two interfaces, which are searched separately. Unless the face is polar, its barrier is the mean of the two. The electrostatic potential in the semiconductor's middle places the bulk's HSE06 band edges against r²SCAN's Fermi level, and the result is the mean over the cells. A cell's k-mesh is shifted to leave out the zone's centre and its other high-symmetry points, so that r²SCAN's narrow gap holds the Fermi level back less. VASP supplied the edges' small steps from the k-mesh to the true extrema, and the valence edge's rise by spin–orbit coupling.", "check_against_measurements": {"summary": "This method failed its comparison with measurements on such contacts. Against published barriers of 12 compound contacts on Si and Ge, half of them sputtered nitrides and most with one reading, it was 0.30 eV off (root mean square). The difference between two contacts was 0.36 eV off, which is worse than the 0.26 eV of predicting none, and had the right sign in only 7 of 18 pairs that differ by 0.2 eV or more. Three of the nitrides, including the worst miss, had an amorphous layer at the interface, which the calculation lacks, but it fails without them too. SiGe and interface energies are unchecked. So these values are this method's, and aren't known to be a real contact's.", "properties": {}}, "no_result": "1 of its 1 cells gave no result, as their electrons didn't reach self-consistency, their distances or energies were impossible, or their runs were lost.", "run_times": ["structure search with the learned potential PET-MAD, 2 runs (84 to 189 atoms): 567 to 2,186 s each on 16 vCPUs (AMD EPYC, Intel Xeon).", "r²SCAN relaxation in our DFT code (84 atoms): 4,540 s on 16 vCPUs (Intel Xeon).", "a step, with no result: 6,754 s on 16 vCPUs (AMD EPYC)."]}